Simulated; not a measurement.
{"series": "Ions by the loss of Cl from MoCl2L (L neutral), in the gas", "what_changes": "the ligand L", "about": "These values are gathered from the members' own records, and the series may have further members that aren't given here. A pair of members is compared in the methods that have both. The methods disagree on it if two put it in opposite orders, each by more than any stated margin, and it's otherwise too close to tell if one is within that margin. Signs are counted likewise. A percentage is null where the mean size is within the margin. Agreement between methods doesn't show that they're right.", "quantities": [{"quantity": "the threshold at 0 K of dissociative attachment, with the electron on what is lost, in eV", "methods_and_checks": ["A threshold is the least energy that an electron has to bring for the parts at rest, with no barrier or resonance calculated, and a negative one means that the step gives out energy. Single points in PySCF, in a triple-zeta basis with diffuse functions (quadruple zeta for CCSD(T)), on ωB97X-D3(BJ) structures, with a shared spin–orbit shift and, unless the value is vertical, zero-point energy. A member may never have been made. Each ion has the lowest form that any start reached. Other isomers weren't searched for, and may lie lower. Thresholds of attachment aren't checked against measurements."], "members": [{"member": "e⁻ + MoCl2(CO) → MoCl(CO) + Cl⁻ (L = CO, carbonyl)", "note": "The methods disagree on the spin of MoCl2(CO): the triplet is lower in B2GP-PLYP-D3(BJ), by up to 0.05 eV. The relaxed MoCl2(CO) is taken as the quintet in every method.", "ωB97M-V": 0.0, "PBE0-D3(BJ)": 0.01, "r²SCAN-D4": 0.03, "B2GP-PLYP-D3(BJ)": 0.05, "CCSD(T)": -0.04}, {"member": "e⁻ + MoCl2(PMe3) → MoCl(PMe3) + Cl⁻ (L = PMe3, trimethylphosphine)", "ωB97M-V": 0.54, "PBE0-D3(BJ)": 0.53, "r²SCAN-D4": 0.49, "B2GP-PLYP-D3(BJ)": 0.59, "CCSD(T)": 0.48}, {"member": "e⁻ + MoCl2(NCMe) → MoCl(NCMe) + Cl⁻ (L = NCMe, acetonitrile)", "note": "MoCl2(NCMe) has 1 further Mo–C contact at a bonding distance (1.98 Å). The quartet of MoCl(NCMe) lies too close to its sextet to be sure of its spin.", "ωB97M-V": 0.61, "PBE0-D3(BJ)": 0.69, "r²SCAN-D4": 0.78, "B2GP-PLYP-D3(BJ)": 0.85, "CCSD(T)": 0.7}], "agreement": {"margin": 0.05, "all methods": {"on_each_member's_sign": {"agree": 2, "disagree": 0, "too_close_to_tell": 1}, "on_each_pair's_order": {"agree": 3, "disagree": 0}}, "PBE0-D3(BJ) against ωB97M-V": {"on_each_member's_sign": {"agree": 2, "disagree": 0, "too_close_to_tell": 1}, "on_each_pair's_order": {"agree": 3, "disagree": 0}, "mean_difference": 0.0267, "mean_absolute_difference_as_percent_of_the_mean_size": 8.7, "mean_absolute_difference_in_changes_between_members_as_percent_of_their_mean_size": 14.8}, "r²SCAN-D4 against ωB97M-V": {"on_each_member's_sign": {"agree": 2, "disagree": 0, "too_close_to_tell": 1}, "on_each_pair's_order": {"agree": 3, "disagree": 0}, "mean_difference": 0.05, "mean_absolute_difference_as_percent_of_the_mean_size": 21.7, "mean_absolute_difference_in_changes_between_members_as_percent_of_their_mean_size": 36.1}, "B2GP-PLYP-D3(BJ) against ωB97M-V": {"on_each_member's_sign": {"agree": 2, "disagree": 0, "too_close_to_tell": 1}, "on_each_pair's_order": {"agree": 3, "disagree": 0}, "mean_difference": 0.113, "mean_absolute_difference_as_percent_of_the_mean_size": 29.6, "mean_absolute_difference_in_changes_between_members_as_percent_of_their_mean_size": 31.1}, "CCSD(T) against ωB97M-V": {"on_each_member's_sign": {"agree": 2, "disagree": 0, "too_close_to_tell": 1}, "on_each_pair's_order": {"agree": 3, "disagree": 0}, "mean_difference": -0.00333, "mean_absolute_difference_as_percent_of_the_mean_size": 16.5, "mean_absolute_difference_in_changes_between_members_as_percent_of_their_mean_size": 24.6}}}, {"quantity": "the threshold at 0 K of dissociative ionisation, in eV", "methods_and_checks": ["A threshold is the least energy that an electron has to bring for the parts at rest, with no barrier or resonance calculated, and a negative one means that the step gives out energy. Single points in PySCF, in a triple-zeta basis with diffuse functions (quadruple zeta for CCSD(T)), on ωB97X-D3(BJ) structures, with a shared spin–orbit shift and, unless the value is vertical, zero-point energy. A member may never have been made. Each ion has the lowest form that any start reached. Other isomers weren't searched for, and may lie lower. The check that follows covers only the members that are marked as within it. On 16 measured thresholds of dissociative ionisation (of halomethanes, three hydrides and three carbonyls), ωB97M-V is off by a mean of 0.25 eV (2.1%), which passes the limit of 3% that was set beforehand, as do its trends."], "members": [{"member": "e⁻ + MoCl2(CO) → MoCl(CO)⁺ + Cl + 2 e⁻ (L = CO, carbonyl)", "note": "The methods disagree on the spin of MoCl2(CO): the triplet is lower in B2GP-PLYP-D3(BJ), by up to 0.05 eV. The relaxed MoCl2(CO) is taken as the quintet in every method.", "ωB97M-V": 11.52, "PBE0-D3(BJ)": 11.61, "r²SCAN-D4": 11.76, "B2GP-PLYP-D3(BJ)": 11.53, "CCSD(T)": 11.53}, {"member": "e⁻ + MoCl2(PMe3) → MoCl(PMe3)⁺ + Cl + 2 e⁻ (L = PMe3, trimethylphosphine)", "ωB97M-V": 10.54, "PBE0-D3(BJ)": 10.45, "r²SCAN-D4": 10.49, "B2GP-PLYP-D3(BJ)": 10.49, "CCSD(T)": 10.57}, {"member": "e⁻ + MoCl2(NCMe) → MoCl(NCMe)⁺ + Cl + 2 e⁻ (L = NCMe, acetonitrile)", "note": "MoCl2(NCMe) has 1 further Mo–C contact at a bonding distance (1.98 Å). CCSD(T) is unsure, since its triples move it by 0.64 eV for this value.", "ωB97M-V": 10.87, "PBE0-D3(BJ)": 11.03, "r²SCAN-D4": 11.23, "B2GP-PLYP-D3(BJ)": 11.1, "CCSD(T)": 11.08}], "agreement": {"margin": 0.05, "all methods": {"on_each_member's_sign": {"agree": 3, "disagree": 0}, "on_each_pair's_order": {"agree": 3, "disagree": 0}}, "PBE0-D3(BJ) against ωB97M-V": {"on_each_member's_sign": {"agree": 3, "disagree": 0}, "on_each_pair's_order": {"agree": 3, "disagree": 0}, "mean_difference": 0.0533, "mean_absolute_difference_as_percent_of_the_mean_size": 1.0, "mean_absolute_difference_in_changes_between_members_as_percent_of_their_mean_size": 25.5}, "r²SCAN-D4 against ωB97M-V": {"on_each_member's_sign": {"agree": 3, "disagree": 0}, "on_each_pair's_order": {"agree": 3, "disagree": 0}, "mean_difference": 0.183, "mean_absolute_difference_as_percent_of_the_mean_size": 2.0, "mean_absolute_difference_in_changes_between_members_as_percent_of_their_mean_size": 41.8}, "B2GP-PLYP-D3(BJ) against ωB97M-V": {"on_each_member's_sign": {"agree": 3, "disagree": 0}, "on_each_pair's_order": {"agree": 3, "disagree": 0}, "mean_difference": 0.0633, "mean_absolute_difference_as_percent_of_the_mean_size": 0.9, "mean_absolute_difference_in_changes_between_members_as_percent_of_their_mean_size": 28.6}, "CCSD(T) against ωB97M-V": {"on_each_member's_sign": {"agree": 3, "disagree": 0}, "on_each_pair's_order": {"agree": 3, "disagree": 0}, "mean_difference": 0.0833, "mean_absolute_difference_as_percent_of_the_mean_size": 0.8, "mean_absolute_difference_in_changes_between_members_as_percent_of_their_mean_size": 20.4}}}, {"quantity": "the threshold at 0 K of dissociative attachment, with the electron on what remains, in eV", "methods_and_checks": ["A threshold is the least energy that an electron has to bring for the parts at rest, with no barrier or resonance calculated, and a negative one means that the step gives out energy. Single points in PySCF, in a triple-zeta basis with diffuse functions (quadruple zeta for CCSD(T)), on ωB97X-D3(BJ) structures, with a shared spin–orbit shift and, unless the value is vertical, zero-point energy. A member may never have been made. Each ion has the lowest form that any start reached. Other isomers weren't searched for, and may lie lower. Thresholds of attachment aren't checked against measurements."], "members": [{"member": "e⁻ + MoCl2(CO) → MoCl(CO)⁻ + Cl (L = CO, carbonyl)", "note": "The methods disagree on the spin of MoCl2(CO): the triplet is lower in B2GP-PLYP-D3(BJ), by up to 0.05 eV. The relaxed MoCl2(CO) is taken as the quintet in every method.", "ωB97M-V": 2.29, "PBE0-D3(BJ)": 2.1, "r²SCAN-D4": 2.12, "B2GP-PLYP-D3(BJ)": 2.24, "CCSD(T)": 2.01}, {"member": "e⁻ + MoCl2(PMe3) → MoCl(PMe3)⁻ + Cl (L = PMe3, trimethylphosphine)", "note": "In the reference determinant of B2GP-PLYP-D3(BJ), MoCl(PMe3)⁻ is a mixture of spins (⟨S²⟩ is 6.79, against 6.00 for a pure quintet), which makes B2GP-PLYP-D3(BJ) less sure. In B2GP-PLYP-D3(BJ), MoCl(PMe3)⁻ slid away from the electronic state that it started in.", "ωB97M-V": 3.65, "PBE0-D3(BJ)": 3.79, "r²SCAN-D4": 3.8, "B2GP-PLYP-D3(BJ)": 3.94, "CCSD(T)": 3.52}, {"member": "e⁻ + MoCl2(NCMe) → MoCl(NCMe)⁻ (rearranged) + Cl (L = NCMe, acetonitrile)", "note": "MoCl2(NCMe) has 1 further Mo–C contact at a bonding distance (1.98 Å). MoCl(NCMe)⁻ has 1 stretched or broken Mo–N bond (3.32 Å), 1 stretched or broken C–C bond (3.10 Å) and 2 new Mo–C contacts at a bonding distance (2.14, 2.16 Å). So this value isn't comparable with an intact ion's. That form came from a start with a ligand already split, which anions with most other ligands didn't have.", "ωB97M-V": 1.66, "PBE0-D3(BJ)": 1.94, "r²SCAN-D4": 2.02, "B2GP-PLYP-D3(BJ)": 1.88, "CCSD(T)": 1.68}], "agreement": {"margin": 0.05, "all methods": {"on_each_member's_sign": {"agree": 3, "disagree": 0}, "on_each_pair's_order": {"agree": 3, "disagree": 0}}, "PBE0-D3(BJ) against ωB97M-V": {"on_each_member's_sign": {"agree": 3, "disagree": 0}, "on_each_pair's_order": {"agree": 3, "disagree": 0}, "mean_difference": 0.0767, "mean_absolute_difference_as_percent_of_the_mean_size": 8.0, "mean_absolute_difference_in_changes_between_members_as_percent_of_their_mean_size": 23.6}, "r²SCAN-D4 against ωB97M-V": {"on_each_member's_sign": {"agree": 3, "disagree": 0}, "on_each_pair's_order": {"agree": 3, "disagree": 0}, "mean_difference": 0.113, "mean_absolute_difference_as_percent_of_the_mean_size": 8.9, "mean_absolute_difference_in_changes_between_members_as_percent_of_their_mean_size": 26.6}, "B2GP-PLYP-D3(BJ) against ωB97M-V": {"on_each_member's_sign": {"agree": 3, "disagree": 0}, "on_each_pair's_order": {"agree": 3, "disagree": 0}, "mean_difference": 0.153, "mean_absolute_difference_as_percent_of_the_mean_size": 7.4, "mean_absolute_difference_in_changes_between_members_as_percent_of_their_mean_size": 17.1}, "CCSD(T) against ωB97M-V": {"on_each_member's_sign": {"agree": 3, "disagree": 0}, "on_each_pair's_order": {"agree": 3, "disagree": 0}, "mean_difference": -0.13, "mean_absolute_difference_as_percent_of_the_mean_size": 5.7, "mean_absolute_difference_in_changes_between_members_as_percent_of_their_mean_size": 15.1}}}]}